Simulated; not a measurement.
{"formula": "Mn2F7", "space_group": "C2/c", "property": "altermagnetism and spin splitting", "method": {"name": "r²SCAN+U+rVV10 (U = 1.7 eV on Mn)", "program": "dft", "known_error": "Its classing of a given order agreed with a second analysis for all 137 antiferromagnets in our tests, so it is as sure as the calculated order and structure."}, "notes": ["These values belong to the calculated collinear order, which may well not be the real one, and another order would have others.", "In the calculated order, spins are opposed in all of the Mn–Mn pairs at 2.97 Å and in none at 3.02 Å. The real crystal's pattern can be another.", "The remaining notes are on the crystal's structure and ground state.", "In our tests on five chlorides and bromides, the gap in r²SCAN with a U was up to 1.5 eV too narrow. We have tested no fluoride, whose gap may be several eV too narrow.", "r²SCAN+U+rVV10 can choose the wrong magnetic order, or give one to a crystal that really has none."], "caution": "The crystal's structure or ground state is in some doubt; see the notes after the results.", "structure": {"cell": {"a": 5.066, "b": 9.353, "c": 9.627, "beta": 100.88}, "sites": [["Mn", "8f", 0.2188, 0.0302, 0.4214], ["F", "4e", 0, 0.9671, 0.25], ["F", "8f", 0.0233, 0.4247, 0.4011], ["F", "8f", 0.0836, 0.1195, 0.0221], ["F", "8f", 0.1891, 0.3201, 0.6613]], "relaxed_in": "r²SCAN+U+rVV10 (U = 1.7 eV on Mn)", "starting_structure": "a calculated one from the Materials Project"}, "values": {"is_altermagnet": false, "largest_spin_moment_within_a_sphere_μB": 2.83, "best_other_order_less_best_altermagnet_meV_per_magnetic_atom": -68}, "ground_state": {"method": "r²SCAN+U+rVV10", "program": "dft", "energy_above_hull_meV_per_atom": 75, "magnetic_order": "antiferromagnetic", "kind_of_order_is_decided_in_this_method": false}, "notes_on_the_results": {"notes": ["It isn't an altermagnet, since a translation takes one spin's atoms to the other's, which makes the two spins' bands the same at every k-point. Of the orders that were searched, the best altermagnet lies 68 meV per Mn higher. That compares the best order of each sort on the structure and k-points of the search's rougher runs, and so leaves out what each gains by relaxing.", "The remaining notes are on the crystal's structure and ground state.", "Another structure of this formula, one from the Materials Project in space group P2_1, lies 50 meV per atom below the crystal.", "The magnetic order is undecided, since the lowest states are too close to rank with confidence.", "The gap depends on the order: in r²SCAN+U+rVV10 and on the same k-points, another state, with a net moment of 7.0 μB per formula unit, has a gap that is 0.06 eV narrower."]}}